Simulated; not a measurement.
{"material": "WSSe on GaTe", "family": "stacked monolayers of unlike semiconductors", "design": {"first": "GaTe", "second": "WSSe"}, "what": "The band offsets of one monolayer on another. The barrier for an electron is the second sheet's conduction edge less the first's, and for a hole the first's valence edge less the second's. Where a sheet's two faces are of different elements, the one named last faces the other sheet. A polar sheet's free structure may be given either way up. No sheet's stability was tested. Structures are Cartesian, in Å.", "method": "Each free sheet is relaxed in r²SCAN+rVV10 within its structure type, after a rough relaxation in PBEsol. Its band edges against the vacuum are HSE06's, with r²SCAN's shift by spin–orbit coupling. A slightly strained common cell, relaxed in r²SCAN+rVV10, adds the dipole that joining makes. It stands for a twisted or incommensurate stack, on which the spacing and binding depend. The sheets' mixing of states and screening of each other are left out, as are excitons, and an alloy is one ordered cell. All is in VASP, without spin polarisation.", "check_against_measurements": {"summary": "No barrier for electrons was scored against a measurement in this family. Five between dichalcogenides of Mo, W or Pt were missed by 0.07 eV on average (Baranowski 2017, Li 2021, Catanzaro 2023, Zhao 2024, Zhang 2025). The one that was found for another sheet, from MoS₂ into BN, is converted from two measurements for holes that disagree (Xing 2020, Huberich 2026), and the calculation is 1.3 eV under their mean. The barrier for holes failed its check, mostly through doubtful measurements that it missed by up to 2.8 eV, as from WSe₂ into SnS₂ (Zribi 2019). It was 0.4 to 0.5 eV too small into BN from three dichalcogenides (Ulstrup 2019, Sushko 2020, Magorrian 2022), and 0.4 too large from MoSe₂ into PbI₂ (Xiao 2020). From WS₂ into GaS it is 0.97 eV, against 0.58 for stoichiometric GaS and 0.92 for a sulphur-poor film (Lu 2021). The least change below is a guess from those misses. No binding energy was checked.", "properties": {"barrier for electrons": {"bar": "unchecked", "least_change_taken_as_resolved": "0.6 eV"}}, "failed": {"barrier for holes": "an error in a change of 1.12 eV, against a bar of 0.35 and 1.07 for predicting no change, mostly through three doubtful measurements among nine"}}, "caution": "Some of these results are doubtful; see the notes after them.", "first": {"name": "GaTe", "formula": "GaTe", "structure_type": "like GaSe, with pairs of bonded cations", "edges_against_the_facing_vacuum_eV": {"r2SCAN": {"valence": -5.518, "conduction": -3.681}, "HSE06": {"valence": -5.756, "conduction": -3.521}, "HSE06_with_spin_orbit_shift": {"valence": -5.625, "conduction": -3.519}}, "edges_in_this_cell's_zone": ["0.13 Å⁻¹ from Γ", "M"], "gap_eV": 2.105, "least_direct_gap_eV": 2.52, "vacuum_rise_from_far_to_facing_side_eV": -0.0, "before_relaxing": {"symbols": ["Te", "Ga", "Ga", "Te"], "cell": [[4.004, 0.0, 0.0], [-2.002, 3.467566, 0.0], [0.0, 0.0, 18.819911]], "positions": [[0.0, 2.31171, 7.0], [0.0, 0.0, 8.189956], [0.0, 0.0, 10.629956], [0.0, 2.31171, 11.819911]]}, "relaxed": {"symbols": ["Te", "Ga", "Ga", "Te"], "cell": [[4.06497, 0.0, 0.0], [-2.032485, 3.520367, 0.0], [0.0, 0.0, 18.949462]], "positions": [[-0.0, 2.346911, 7.0], [-0.0, 0.0, 8.26209], [-0.0, 0.0, 10.687373], [-0.0, 2.346911, 11.949462]]}}, "second": {"name": "WSSe", "formula": "WSeS", "structure_type": "trigonal prisms, like MoS₂", "edges_against_the_facing_vacuum_eV": {"r2SCAN": {"valence": -5.272, "conduction": -3.432}, "HSE06": {"valence": -5.459, "conduction": -3.272}, "HSE06_with_spin_orbit_shift": {"valence": -5.229, "conduction": -3.325}}, "edges_in_this_cell's_zone": ["K", "K"], "gap_eV": 1.904, "least_direct_gap_eV": 1.904, "vacuum_rise_from_far_to_facing_side_eV": -0.709, "before_relaxing": {"symbols": ["S", "W", "Se"], "cell": [[3.1702, 0.0, 0.0], [-1.5851, 2.745474, 0.0], [0.0, 0.0, 17.387262]], "positions": [[0.0, 1.830316, 7.0], [0.0, 0.0, 8.583144], [0.0, 1.830316, 10.387262]]}, "relaxed": {"symbols": ["S", "W", "Se"], "cell": [[3.237731, 0.0, 0.0], [-1.618866, 2.803957, 0.0], [0.0, 0.0, 17.230382]], "positions": [[-0.0, 1.869305, 7.0], [-0.0, 0.0, 8.529773], [-0.0, 1.869305, 10.230382]]}}, "alignment": "type II, with electrons in GaTe and holes in WSSe, 1.70 eV apart", "barriers_from_first_into_second_eV": {"electron": 0.202, "hole": -0.404}, "stack": {"principal_strains": [[0.0011, 0.0011], [-0.0011, -0.0011]], "spacing_A": 3.735, "rigid_binding_meV_per_A2": 14.51, "rise_of_second_sheet_by_the_dipole_eV": 0.008, "before_relaxing": {"symbols": ["Te", "Ga", "Ga", "Te", "Te", "Ga", "Ga", "Te", "Te", "Ga", "Ga", "Te", "Te", "Ga", "Ga", "Te", "Te", "Ga", "Ga", "Te", "Te", "Ga", "Ga", "Te", "Te", "Ga", "Ga", "Te", "Te", "Ga", "Ga", "Te", "Te", "Ga", "Ga", "Te", "Te", "Ga", "Ga", "Te", "Te", "Ga", "Ga", "Te", "Te", "Ga", "Ga", "Te", "S", "W", "Se", "S", "W", "Se", "S", "W", "Se", "S", "W", "Se", "S", "W", "Se", "S", "W", "Se", "S", "W", "Se", "S", "W", "Se", "S", "W", "Se", "S", "W", "Se", "S", "W", "Se", "S", "W", "Se", "S", "W", "Se", "S", "W", "Se", "S", "W", "Se", "S", "W", "Se", "S", "W", "Se", "S", "W", "Se", "S", "W", "Se"], "cell": [[14.097213, 0.0, 0.0], [-7.048606, 12.208546, 0.0], [0.0, 0.0, 25.608844]], "positions": [[-1.174767, 10.173788, 7.0], [-3.524302, 10.173788, 8.26209], [-3.524302, 10.173788, 10.687373], [-1.174767, 10.173788, 11.949462], [-1.174768, 6.104273, 7.0], [-3.524303, 6.104273, 8.26209], [-3.524303, 6.104273, 10.687373], [-1.174768, 6.104273, 11.949462], [2.349536, 8.139031, 7.0], [1e-06, 8.139031, 8.26209], [1e-06, 8.139031, 10.687373], [2.349536, 8.139031, 11.949462], [5.873839, 10.173788, 7.0], [3.524304, 10.173788, 8.26209], [3.524304, 10.173788, 10.687373], [5.873839, 10.173788, 11.949462], [2.349535, 4.069515, 7.0], [0.0, 4.069515, 8.26209], [0.0, 4.069515, 10.687373], [2.349535, 4.069515, 11.949462], [5.873839, 6.104273, 7.0], [3.524304, 6.104273, 8.26209], [3.524304, 6.104273, 10.687373], [5.873839, 6.104273, 11.949462], [-4.699071, 8.139031, 7.0], [7.048607, 8.139031, 8.26209], [7.048607, 8.139031, 10.687373], [-4.699071, 8.139031, 11.949462], [2.349535, 0.0, 7.0], [0.0, 0.0, 8.26209], [0.0, 0.0, 10.687373], [2.349535, 0.0, 11.949462], [5.873839, 2.034758, 7.0], [3.524303, 2.034758, 8.26209], [3.524303, 2.034758, 10.687373], [5.873839, 2.034758, 11.949462], [9.398142, 4.069515, 7.0], [7.048607, 4.069515, 8.26209], [7.048607, 4.069515, 10.687373], [9.398142, 4.069515, 11.949462], [9.398142, 0.0, 7.0], [7.048607, 0.0, 8.26209], [7.048607, 0.0, 10.687373], [9.398142, 0.0, 11.949462], [-1.174768, 2.034758, 7.0], [10.57291, 2.034758, 8.26209], [10.57291, 2.034758, 10.687373], [-1.174768, 2.034758, 11.949462], [9.584482, 1.240925, 18.608844], [11.439379, 1.45511, 17.079071], [9.584482, 1.240925, 15.378462], [9.213503, 4.453701, 18.608844], [11.0684, 4.667885, 17.079071], [9.213503, 4.453701, 15.378462], [6.616648, 2.526035, 18.608844], [8.471545, 2.74022, 17.079071], [6.616648, 2.526035, 15.378462], [4.019793, 0.59837, 18.608844], [5.874689, 0.812555, 17.079071], [4.019793, 0.59837, 15.378462], [6.245669, 5.738811, 18.608844], [8.100566, 5.952995, 17.079071], [6.245669, 5.738811, 15.378462], [3.648814, 3.811146, 18.608844], [5.50371, 4.02533, 17.079071], [3.648814, 3.811146, 15.378462], [1.051958, 1.88348, 18.608844], [2.906855, 2.097665, 17.079071], [1.051958, 1.88348, 15.378462], [5.503711, 12.164361, 18.608844], [0.31, 0.17, 17.079071], [5.503711, 12.164361, 15.378462], [5.87469, 8.951586, 18.608844], [7.729586, 9.165771, 17.079071], [5.87469, 8.951586, 15.378462], [3.277834, 7.023921, 18.608844], [5.132731, 7.238106, 17.079071], [3.277834, 7.023921, 15.378462], [0.680979, 5.096256, 18.608844], [2.535876, 5.31044, 17.079071], [0.680979, 5.096256, 15.378462], [12.181337, 3.168591, 18.608844], [-0.060979, 3.382775, 17.079071], [12.181337, 3.168591, 15.378462], [2.906855, 10.236696, 18.608844], [4.761752, 10.450881, 17.079071], [2.906855, 10.236696, 15.378462], [0.31, 8.309031, 18.608844], [2.164897, 8.523216, 17.079071], [0.31, 8.309031, 15.378462], [-2.286855, 6.381366, 18.608844], [-0.431958, 6.595551, 17.079071], [-2.286855, 6.381366, 15.378462], [-0.060979, 11.521806, 18.608844], [1.793918, 11.735991, 17.079071], [-0.060979, 11.521806, 15.378462], [-2.657834, 9.594141, 18.608844], [-0.802937, 9.808326, 17.079071], [-2.657834, 9.594141, 15.378462], [8.842524, 7.666476, 18.608844], [-3.399792, 7.880661, 17.079071], [8.842524, 7.666476, 15.378462], [-5.625668, 10.879251, 18.608844], [-3.770771, 11.093436, 17.079071], [-5.625668, 10.879251, 15.378462]]}, "relaxed": {"symbols": ["Te", "Ga", "Ga", "Te", "Te", "Ga", "Ga", "Te", "Te", "Ga", "Ga", "Te", "Te", "Ga", "Ga", "Te", "Te", "Ga", "Ga", "Te", "Te", "Ga", "Ga", "Te", "Te", "Ga", "Ga", "Te", "Te", "Ga", "Ga", "Te", "Te", "Ga", "Ga", "Te", "Te", "Ga", "Ga", "Te", "Te", "Ga", "Ga", "Te", "Te", "Ga", "Ga", "Te", "S", "W", "Se", "S", "W", "Se", "S", "W", "Se", "S", "W", "Se", "S", "W", "Se", "S", "W", "Se", "S", "W", "Se", "S", "W", "Se", "S", "W", "Se", "S", "W", "Se", "S", "W", "Se", "S", "W", "Se", "S", "W", "Se", "S", "W", "Se", "S", "W", "Se", "S", "W", "Se", "S", "W", "Se", "S", "W", "Se", "S", "W", "Se"], "cell": [[14.097213, 0.0, 0.0], [-7.048606, 12.208546, 0.0], [0.0, 0.0, 25.94199]], "positions": [[-1.17378, 10.17472, 7.000332], [-3.522773, 10.176213, 8.257223], [-3.519166, 10.179076, 10.68454], [-1.173087, 10.171092, 11.960238], [-1.175332, 6.103986, 7.00163], [-3.523051, 6.104295, 8.264961], [-3.519379, 6.10513, 10.691281], [-1.165578, 6.103105, 11.954081], [2.349893, 8.13828, 7.000468], [7.4e-05, 8.139369, 8.25728], [0.001936, 8.141205, 10.685154], [2.346413, 8.14434, 11.960154], [5.87431, 10.175585, 7.001103], [3.524395, 10.173027, 8.257269], [3.522161, 10.172585, 10.684929], [5.872252, 10.179169, 11.954929], [2.349643, 4.070845, 7.000783], [-0.000504, 4.067987, 8.257526], [0.00046, 4.068181, 10.684853], [2.344384, 4.069354, 11.95627], [5.872099, 6.104922, 7.004206], [3.522331, 6.104656, 8.264954], [3.518028, 6.106477, 10.69165], [5.870001, 6.110331, 11.940022], [9.399612, 8.138413, 7.003445], [7.049034, 8.1413, 8.257004], [7.04821, 8.145887, 10.683924], [9.404588, 8.145432, 11.944598], [2.348181, 6.8e-05, 7.0], [0.000678, 0.000119, 8.265267], [0.001269, 0.000466, 10.692189], [2.350912, 0.001226, 11.958906], [5.873407, 2.033012, 7.002633], [3.521754, 2.034979, 8.257462], [3.519051, 2.034163, 10.684726], [5.865321, 2.030618, 11.948461], [9.398981, 4.069814, 7.004713], [7.047102, 4.068536, 8.256893], [7.044753, 4.066282, 10.683628], [9.399926, 4.061911, 11.938095], [9.39642, -0.000887, 7.000975], [7.048519, -0.000726, 8.265028], [7.048481, -0.003711, 10.692054], [9.396938, -0.006351, 11.956675], [12.923259, 2.033085, 7.000427], [10.57422, 2.031245, 8.257127], [10.576073, 2.02558, 10.684201], [12.924511, 2.031947, 11.956613], [9.587782, 1.234207, 18.922044], [11.440904, 1.456659, 17.387957], [9.584542, 1.253426, 15.689431], [9.218329, 4.451332, 18.94199], [11.06839, 4.671328, 17.402045], [9.209724, 4.459407, 15.712322], [6.615055, 2.521387, 18.931604], [8.473231, 2.742366, 17.405912], [6.625727, 2.535261, 15.699321], [4.021293, 0.598169, 18.914893], [5.878, 0.814241, 17.387658], [4.025976, 0.60026, 15.680089], [6.238733, 5.738701, 18.937494], [8.099964, 5.952033, 17.416754], [6.253201, 5.732754, 15.709179], [3.640536, 3.808532, 18.922111], [5.503984, 4.023694, 17.404492], [3.65909, 3.810221, 15.689145], [1.051764, 1.881171, 18.912659], [2.907502, 2.095916, 17.383742], [1.052421, 1.883441, 15.677054], [5.504304, 12.163493, 18.915228], [0.309219, 0.16921, 17.38095], [5.501877, 12.165647, 15.678362], [5.871138, 8.95574, 18.922981], [7.729177, 9.164361, 17.39664], [5.87773, 8.940565, 15.690567], [3.270914, 7.024156, 18.917297], [5.131234, 7.235243, 17.39701], [3.285187, 7.016337, 15.681614], [0.678502, 5.096492, 18.914082], [2.534482, 5.308508, 17.385403], [0.67966, 5.096134, 15.677273], [12.18705, 3.167437, 18.92217], [-0.061225, 3.383205, 17.382742], [12.174324, 3.17703, 15.688256], [2.905949, 10.234149, 18.911033], [4.761828, 10.450048, 17.382509], [2.910052, 10.235342, 15.673772], [0.310477, 8.312095, 18.908673], [2.165324, 8.521409, 17.376775], [0.307039, 8.308105, 15.670986], [-2.281275, 6.38824, 18.924813], [-0.433047, 6.596571, 17.382286], [-2.298726, 6.383362, 15.691831], [-0.058004, 11.518764, 18.912014], [1.795932, 11.73594, 17.380733], [-0.058747, 11.529036, 15.674812], [-2.654236, 9.599904, 18.915944], [-0.803165, 9.810219, 17.376588], [-2.664687, 9.590862, 15.680071], [8.843714, 7.672129, 18.936087], [-3.402284, 7.883096, 17.395728], [8.834318, 7.656107, 15.705263], [-5.624866, 10.884164, 18.916859], [-3.770431, 11.094301, 17.382898], [-5.628432, 10.871489, 15.682922]]}}, "notes_on_the_results": {"warnings": ["One barrier is too near zero for this method to settle the type of alignment."]}, "run_times": ["r²SCAN+rVV10 relaxation of a free sheet in VASP, on 8×8 k-points (4 atoms): 214 s on 16 vCPUs (AMD EPYC).", "r²SCAN and HSE06 bands of a free sheet in VASP, on 12×12 k-points (4 atoms): 243 s on 16 vCPUs (AMD EPYC).", "r²SCAN bands of a free sheet with spin–orbit coupling in VASP, on 24×24 k-points (4 atoms): 736 s on 16 vCPUs (AMD EPYC).", "r²SCAN+rVV10 relaxation of a free sheet in VASP, on 10×10 k-points (3 atoms): 328 s on 16 vCPUs (Intel Xeon).", "r²SCAN and HSE06 bands of a free sheet in VASP, on 18×18 k-points (3 atoms): 591 s on 16 vCPUs (AMD EPYC).", "r²SCAN bands of a free sheet with spin–orbit coupling in VASP, on 36×36 k-points (3 atoms): 524 s on 16 vCPUs (AMD EPYC).", "r²SCAN+rVV10 search for the stack's spacing in VASP, on 2×2 k-points (105 atoms): 9,025 s on 60 vCPUs (AMD EPYC).", "r²SCAN+rVV10 relaxation of the stack in VASP, on 2×2 k-points (105 atoms): 7,357 s on 60 vCPUs (AMD EPYC).", "r²SCAN+rVV10 energy and dipole of the stack in VASP, on 2×2 k-points (105 atoms): 1,815 s on 60 vCPUs (AMD EPYC).", "r²SCAN+rVV10 energy and dipole of the stack's lower sheet in VASP, on 2×2 k-points (48 atoms): 1,067 s on 60 vCPUs (AMD EPYC).", "r²SCAN+rVV10 energy and dipole of the stack's upper sheet in VASP, on 2×2 k-points (57 atoms): 991 s on 60 vCPUs (AMD EPYC)."]}